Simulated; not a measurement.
{"step": "cyclo[CH(CH2CH3)CH2CH2CH2CH2]* → cyclo[C(CH2CH3)CH2CH2CH2CH2]* + H*", "face": "Rh(111)", "about": "Part of a network of reactions for the thermal atomic layer deposition of Rh on itself. The slab was cut from the crystal at rev-vdW-DF2's lattice (a = 3.811 Å), and is 6.6 Å thick, with its lowest 50% of atoms held. In rev-vdW-DF2's tests of this slab with Cl, CO and an adatom, a finer k-mesh than the energies' moved an energy of adsorption by up to 0.01 eV (0.6%), a wider cell (where the site was the same) by 0.04 eV (2.1%), and more held layers by 0.06 eV (3.0%), where the percentages are of those energies' mean size. The clean slab has no moment in rev-vdW-DF2, but r²SCAN+rVV10 has a magnetic state that is 3 meV an atom lower, which isn't used.", "method": "Plane-wave PAW DFT in our DFT code. rev-vdW-DF2 made the structures and vibrations, from starts that learned potentials proposed, and r²SCAN+rVV10, optB88-vdW and RPBE are single points on those structures. optB88-vdW is close kin to rev-vdW-DF2, so their agreement shows little, and RPBE has no dispersion, so it binds large fragments too weakly. A star marks what is adsorbed. Each fragment is alone in its cell on a clean face, where a film that grows is crowded and rough. Energies are electronic, with no zero-point energy unless they say so. The slab is Rh64, with its lowest 32 atoms held, in a cell of 1.01 nm² by 25 Å, with a dipole correction. Its k-mesh is 2×2 shifted for structures and 3×3 shifted for energies, which are extrapolated from a Gaussian smearing of 0.2 eV. Each energy had a search for lower electronic states. rev-vdW-DF2's also tested for a magnet, and the other methods have spin only where it found one. Wavenumbers are with the slab held still, so by the reduced mass the stretch of a bond to one of its atoms is too low, by up to about half where that atom is much the lighter. Reactants and products are each at their lowest found, and apart, from runs that aren't among those timed here. Free molecules and solids were relaxed in rev-vdW-DF2 too, in cells and meshes of their own, and each method has one cutoff for them and the slab. Atoms count as bonded within 1.22 times the sum of their covalent radii plus 0.1 Å, and hollows of different stacking aren't told apart.", "search": "The learned potential PET-MAD began 18 scans and 40 guesses with the bonds half made, and refined the lowest, which it also tried at 24 other places. Another learned potential climbed from 32 copies of the lowest tops. DFT tried 4 of the lowest paths, and a lower one may exist. Moves between sites and conformers are taken to be faster than the step. One calculator jumped between all these structures, which is the likely cause of any warning on its trajectory's energy.", "known_errors": ["Against 15 barriers of small molecules on Ru, Rh, Ir and NiAl, derived from measurements (three are those of functionals that match molecular beams, one of them RPBE), the mean absolute error was 0.41 eV (46% of the mean size) in rev-vdW-DF2, 0.50 (55%) in r²SCAN+rVV10, 0.35 (39%) in optB88-vdW and 0.16 (18%) in RPBE. On average rev-vdW-DF2 put the 7 from the gas 0.56 eV (77%) too low, the 5 splittings on the surface 0.29 eV (31%) too low and the 3 recombinations 0.28 eV (22%) too high. In rev-vdW-DF2, 29 differences between them of over 0.2 eV (0.87 on average) were 58% off, and 86% had the right sign. So rev-vdW-DF2 missed our pass mark (0.2 eV and 25%, with differences under 50% off and 85% right in sign). RPBE met it. Trends between faces are barely tested. No measured case had a halogen, a precursor or a large ligand, or was on Mo or a silicide.", "A random 162 steps were searched again on PET-MAD alone, about three times as hard and from another seed. In rev-vdW-DF2 its top was over 0.1 eV lower (about 14% of a typical barrier) in 24, and that much higher in 11. Only 10 of the lower ones were converged saddles that lead to the products, and those were at most 0.5 eV lower.", "As a test of the program alone, VASP made r²SCAN+rVV10 single points on the same structures for 1099 steps of smaller fragments without spin. Its barriers differed from our DFT code's by a mean 0.004 eV (0.6% of their mean size), and by at most 0.03."], "outcome": "The top is a saddle that was converged on DFT's forces, with a negative curvature along its mode. DFT relaxations from its two sides gave the structures before and after it. Those could stop at 0.05 eV/Å, so either may be a shelf and no true minimum.", "top_above_the_reactants_eV": {"rev-vdW-DF2": 0.86, "r²SCAN+rVV10": 0.81, "optB88-vdW": 0.97, "RPBE": 1.29, "range": "0.48 eV, 49% of their mean size (0.16 eV without RPBE)"}, "top_above_the_free_molecule_eV": {"rev-vdW-DF2": -0.02, "r²SCAN+rVV10": -0.31, "optB88-vdW": -0.03, "RPBE": 1.74, "range": "2.05 eV, 390% of their mean size (0.29 eV without RPBE)", "signs": "differ, but only by RPBE's"}, "reaction_energy_eV": {"rev-vdW-DF2": 0.18, "r²SCAN+rVV10": 0.07, "optB88-vdW": 0.3, "RPBE": 0.55, "range": "0.48 eV, 175% of their mean size (0.23 eV without RPBE)", "signs": "agree"}, "rates": {"about": "By transition-state theory, at kT/h over the highest in free energy of the top and the two sides, with no tunnelling, diffusion or count of equivalent paths. Where two fragments meet, a constant is per site, and is to be multiplied by both coverages. The adsorbate's atoms vibrate harmonically on a rigid slab, with imaginary modes and those under 50 cm⁻¹ raised to that, which understates the entropy of what is loosely bound.", "°C": [200, 300, 400], "forward": {"rev-vdW-DF2_zero_point_change_to_the_top_eV": -0.17, "rev-vdW-DF2_prefactor_over_the_top_at_300_°C_per_s": "1.4e+12", "log10_rate_constant_per_s": {"rev-vdW-DF2": [4.7, 6.1, 7.0], "r²SCAN+rVV10": [5.3, 6.5, 7.4], "optB88-vdW": [3.5, 5.1, 6.2], "RPBE": [0.2, 2.3, 3.8], "range": [5.1, 4.2, 3.6], "range_without_RPBE": [1.8, 1.4, 1.2]}}, "backward": {"rev-vdW-DF2_zero_point_change_to_the_top_eV": 0.0, "rev-vdW-DF2_prefactor_over_the_top_at_300_°C_per_s": "8.9e+12", "log10_rate_constant_per_s": {"rev-vdW-DF2": [5.7, 7.0, 7.9], "r²SCAN+rVV10": [5.1, 6.5, 7.5], "optB88-vdW": [5.8, 7.1, 8.0], "RPBE": [5.0, 6.5, 7.5], "range": [0.8, 0.6, 0.5], "range_without_RPBE": [0.7, 0.6, 0.5]}}, "from_the_gas": {"about": "Of an ideal gas that is trapped at every collision, and then either leaves or takes this step, on 15 sites a nm².", "collisions_per_site_and_s_at_10_Pa": [8100.0, 7400.0, 6800.0], "log10_chance_per_collision": {"rev-vdW-DF2": [-2.7, -3.0, -3.1], "r²SCAN+rVV10": [-0.1, -0.5, -1.0], "optB88-vdW": [-2.6, -2.9, -3.1], "RPBE": [-21.4, -18.5, -16.3], "range": [21.3, 18.0, 15.3], "range_without_RPBE": [2.6, 2.5, 2.1]}}}, "in_rev-vdW-DF2": {"apart": {"cyclo[CH(CH2CH3)CH2CH2CH2CH2]*": "no bond to the slab", "cyclo[C(CH2CH3)CH2CH2CH2CH2]*": "C to 1 Rh", "H*": "H to 3 Rh"}, "along_the_path": {"before": {"eV_against_the_top_on_the_structures_mesh": -0.84, "parting_C8–H9_Å": 1.14, "bonded": "no bond to the slab"}, "top": {"eV_against_the_top_on_the_structures_mesh": 0.0, "parting_C8–H9_Å": 1.59, "bonded": "C to 1 Rh; H to 1 Rh"}, "after": {"eV_against_the_top_on_the_structures_mesh": -0.49, "parting_C8–H9_Å": 2.47, "bonded": "C to 1 Rh; H to 3 Rh"}}, "at_the_top": {"bonds_to_the_slab_Å": {"C8–Rh(s)": [2.42], "H9–Rh(s)": [1.63]}, "own_bonds_Å": {"C1–C5": 1.52, "C5–C8": 1.53, "C8–C10": 1.53, "C10–C13": 1.53, "C13–C16": 1.54, "C8–C19": 1.54, "C16–C19": 1.53}, "bader_charge_e": 0.01, "bader_charges_e": {"C1": 0.01, "C5": 0.04, "C8": -0.09, "C10": 0.03, "C13": 0.03, "C16": 0.02, "C19": 0.03}, "work_function_eV": {"clean": 5.43, "with_it": 4.33}, "d_band_centre_of_the_bonded_atoms_when_clean_eV": -1.77, "largest_move_of_a_slab_atom_Å": 0.2, "wavenumbers_cm-1": "861i 51 61 73 107 137 152 189 201 212 222 262 409 412 492 560 607 689 738 770 811 877 902 922 936 980 1009 1021 1035 1074 1112 1121 1149 1166 1183 1227 1244 1254 1271 1295 1307 1357 1381 1387 1389 1398 1402 1416 1428 1814 2662 2672 2769 2778 2798 2872 2876 2897 2950 2963 2971 2991 3013", "structure_Å": "C1 0.00 0.00 3.22; H2 -1.01 0.30 3.55; H3 0.19 0.53 2.26; H4 0.74 0.39 3.94; C5 0.09 -1.51 3.08; H6 -0.73 -1.88 2.43; H7 -0.10 -1.97 4.08; C8 1.43 -2.09 2.60; H9 1.40 -1.09 1.35; C10 2.67 -1.52 3.28; H11 2.98 -0.52 2.91; H12 2.42 -1.39 4.36; C13 3.76 -2.58 3.12; H14 4.51 -2.55 3.93; H15 4.34 -2.39 2.18; C16 3.02 -3.93 3.02; H17 3.22 -4.59 3.87; H18 3.38 -4.50 2.13; C19 1.53 -3.59 2.91; H20 0.97 -4.25 2.22; H21 1.05 -3.73 3.90; Rh(s) 1.72 -2.21 0.20"}}, "notes": ["In RPBE the reactant lies above the free molecule at this structure, so that method's rates here mean little.", "No barrier was sought between the gas and its adsorbed state."], "run_times": ["a search for a fragment's poses with the learned potential PET-MAD (85 atoms): 692 s on 16 vCPUs (Intel Xeon).", "a search for a step's saddles with the learned potential PET-MAD (85 atoms): 628 s on 16 vCPUs (Intel Xeon).", "rev-vdW-DF2 search for a saddle and its ends in our DFT code, with the learned potential PET-MAD choosing the steps, 2 runs (85 atoms): 612 to 1,292 s each on 16 vCPUs (AMD EPYC, Intel Xeon).", "rev-vdW-DF2 relaxation of a slab in our DFT code (64 atoms): 27 s on 16 vCPUs (AMD EPYC).", "rev-vdW-DF2 single point on a slab in our DFT code, with a search for lower electronic states, 3 runs (64 to 85 atoms): 18 to 259 s each on 16 vCPUs (AMD EPYC).", "r²SCAN+rVV10 single point on a slab in our DFT code, with a search for lower electronic states, 2 runs (64 to 85 atoms): 101 to 751 s each on 16 vCPUs (AMD EPYC, Intel Xeon).", "optB88-vdW single point on a slab in our DFT code, with a search for lower electronic states, 2 runs (64 to 85 atoms): 40 to 94 s each on 16 vCPUs (AMD EPYC).", "RPBE single point on a slab in our DFT code, with a search for lower electronic states, 2 runs (64 to 85 atoms): 29 to 48 s each on 16 vCPUs (AMD EPYC).", "searches for saddles and their ends with a learned potential, and not DFT (85 atoms): 6 s on one shared H100.", "rev-vdW-DF2 force constants of an adsorbate by finite differences in our DFT code, 4 runs (85 atoms): 708 to 2,843 s each on 16 vCPUs (AMD EPYC, Intel Xeon)."]}